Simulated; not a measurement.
{"formula": "Hf2CoRh", "space_group": "Fm-3m", "property": "relaxed structure and formation energy", "method": {"name": "r²SCAN", "program": "dft", "known_error": "On magnetic metals in our tests, it missed measured formation enthalpies by 0.08 eV per atom and volumes by 2% on average. Its competing phases and elements may have used any of our builds. Put on one zero, their energies agreed within 0.13 meV per atom in nine of ten, but about one magnetic run in fifty ended in another state."}, "notes": ["A learned potential took the relaxation's first steps, and DFT finished it. No distortion of lower symmetry was looked for, except any that an order of spins or orbitals brings, so the crystal may be unstable against one.", "The values with spin–orbit coupling rest on a further run, with no atom moved and the spins started along c. All the others leave it out.", "The hull is built from a list of measured and predicted phases of these elements, in the same method. Most of those were relaxed by a learned potential and then loosely by DFT, which in a few left the potential's cell as it was.", "In our tests the cohesive energies of 22 transition metals missed by 0.4 eV per atom on average, and a compound carries its elements' errors in proportion.", "The states at the Fermi level are averaged over about 0.1 eV.", "The formation energy is relative to hcp Hf, ferromagnetic fcc Co (lower in r²SCAN than its usual form) and fcc Rh.", "Our list of phases has no other structure of this formula, so none was compared.", "r²SCAN puts the magnetic metals Cr, Fe and Co too low in energy beside many of their compounds, so one that has been made can seem unstable, most of all where that element is among its competing phases. In our tests, the formation energies of CoSb, Co₂P, Zr₂Co, HfCo₂, FeGe, FeSi and Cr₃Si lay about 0.1 to 0.2 eV per atom above measured ones, but those of Pt's alloys with Cr or Fe (CrPt₃, FePt, FePt₃ and Fe₃Pt) lay about as far below.", "r²SCAN can give a metal moments that are too large, or that the real one lacks, and can choose the wrong order."], "caution": "Some of these results are doubtful; see the notes after them.", "values": {"formation_energy_eV_per_atom": -0.622, "energy_above_hull_meV_per_atom": 57, "cohesive_energy_eV_per_atom": 6.34, "band_gap_eV": 0.0, "states_at_fermi_level_per_eV_per_atom": 0.52, "unenhanced_sommerfeld_coefficient_mJ_per_K2_per_mol_of_atoms": 1.22, "density_g_per_cm3": 12.9, "volume_Å3_per_atom": 16.7, "magnetic_order": "antiferromagnetic", "kind_of_order_is_decided_in_this_method": true, "net_moment_μB_per_formula_unit": 0.0, "formation_energy_with_spin_orbit_eV_per_atom": -0.631, "band_gap_with_spin_orbit_eV": 0.0, "states_at_fermi_level_with_spin_orbit_per_eV_per_atom": 0.47, "dimensions_of_bonding": 3, "is_polar": false, "nearest_neighbours_Å": {"Hf–Co": 2.79, "Hf–Rh": 2.79}, "neighbours": {"Hf": "4 Co at 2.79 Å, 4 Rh at 2.79 Å and 6 Hf at 3.22 Å", "Co": "8 Hf at 2.79 Å and 6 Rh at 3.22 Å", "Rh": "8 Hf at 2.79 Å and 6 Co at 3.22 Å"}, "lowest_mixture_of_other_formulas": [{"formula": "HfCo", "space_group": "Pm-3m", "share_of_atoms": 0.5, "formation_energy_eV_per_atom": -0.412, "structure_is_from": "the Materials Project"}, {"formula": "HfRh", "space_group": "Cmcm", "share_of_atoms": 0.5, "formation_energy_eV_per_atom": -0.946, "structure_is_by_analogy": true}], "energy_above_that_mixture_meV_per_atom": 57}, "structure": {"cell": {"a": 6.441}, "sites": [["Hf", "8c", 0.25, 0.25, 0.25], ["Co", "4a", 0, 0, 0], ["Rh", "4b", 0.5, 0.5, 0.5]], "relaxed_in": "r²SCAN", "before_relaxation": {"source": "a calculated one from the Alexandria database", "space_group": "Fm-3m", "cell": {"a": 6.437}, "sites": [["Hf", "8c", 0.25, 0.25, 0.25], ["Co", "4a", 0, 0, 0], ["Rh", "4b", 0.5, 0.5, 0.5]]}}, "notes_on_the_results": {"notes": ["The relaxed crystal is itself among the listed phases, one built by analogy.", "A non-collinear magnetic order, of which none was calculated, is likely to be lower.", "In its magnetic order, a distortion strains the crystal by up to 1.8% and shifts atoms by up to 0.01 Å, which is averaged out in the structure that is given."]}, "run_times": {"relaxation_and_ground_state": ["The learned potential PET-OMat, first guess at the structure, which DFT may not use (4 atoms): 11 s on 4 vCPUs (AMD EPYC).", "r²SCAN single point, 9 runs: from 7 s (4 atoms, 8×8×8 k-mesh, light settings) to 70 s (16 atoms, 128 k-points, spin-polarised, light settings) on 4 vCPUs (Intel Xeon), summing to 4.2 min.", "r²SCAN single point, 2 runs (spin-polarised): 22 s (8 atoms, 864 k-points) and 41 s (16 atoms, 324 k-points) on 16 vCPUs (Intel Xeon).", "r²SCAN relaxation (4 atoms, 8×8×8 k-mesh, spin-polarised, 4 steps): 21 s on 4 vCPUs (Intel Xeon).", "r²SCAN relaxation, 3 runs (spin-polarised): from 15 s (4 atoms, 15×15×15 k-mesh, 4 steps) to 62 s (16 atoms, 324 k-points, 4 steps) on 16 vCPUs (Intel Xeon), summing to 1.8 min.", "r²SCAN single point (8 atoms, 864 k-points, spin-polarised): 1.9 min on 16 vCPUs (Intel Xeon).", "r²SCAN single point with band energies (16 atoms, 324 k-points, bands at 103 k-points, spin-polarised): 52 s on 16 vCPUs (Intel Xeon).", "r²SCAN single point with density of states (16 atoms, 147 k-points, 1,176-point k-mesh for the density of states, spin-polarised): 68 s on 16 vCPUs (Intel Xeon).", "r²SCAN+SOC single point with density of states (16 atoms, 147 k-points, 1,176-point k-mesh for the density of states): 5.0 min on 16 vCPUs (Intel Xeon).", "Together these used 3.5 vCPU-hours."]}}